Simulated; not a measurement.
{"formula": "BeAlSiO4(OH)", "space_group": "P2_1/c", "property": "the elastic constants, and the bulk, shear and Young's moduli", "method": {"name": "small strains, starting from the crystal as relaxed in BLYP", "program": "our DFT code", "run_in": "BLYP", "as_run": ["Our DFT code strained the relaxed crystal, in BLYP."], "in_general": "The cell is strained slightly along each independent direction, its atoms are relaxed, and the elastic constants are read from the stresses, in the ground state's own method and magnetic order. The moduli are Hill's means for a dense polycrystal at 0 K. They say how a perfect crystal gives at first, and nothing of when it yields or breaks. Our DFT code, VASP or ABINIT gives the forces and stresses, and our own scripts fit the constants to them. Outside our DFT code they also relax the atoms, and they correct VASP's stress for its cutoff."}, "notes": ["Our DFT code strained the relaxed crystal, in BLYP."], "structure": {"cell": {"a": 4.707, "b": 14.598, "c": 4.853, "beta": 100.52}, "sites": [["Be", "4e", 0.0448, 0.1989, 0.324], ["Al", "4e", 0.4559, 0.5555, 0.25], ["H", "4e", 0.5112, 0.2033, 0.4717], ["Si", "4e", 0.0363, 0.6009, 0.6782], ["O", "4e", 0.0205, 0.6999, 0.8442], ["O", "4e", 0.1515, 0.6242, 0.3821], ["O", "4e", 0.2654, 0.5344, 0.8827], ["O", "4e", 0.2855, 0.052, 0.9008], ["O", "4e", 0.3774, 0.1673, 0.3382]], "relaxed_in": "BLYP", "starting_structure": "a measured one from the Crystallography Open Database"}, "values": {"bulk_modulus_in_GPa": 140, "shear_modulus_in_GPa": 90, "Young's_modulus_in_GPa": 223}, "notes_on_the_results": {"notes": ["Elastic constants in GPa (atoms relaxed under strains of about 1%, x along a and y in the plane of a and b): C₁₁ = 257, C₁₂ = 73.7, C₁₃ = 93.0, C₂₂ = 241, C₂₃ = 75.9, C₃₃ = 291, C₄₄ = 99.5, C₅₅ = 104, C₆₆ = 74.1, C₁₅ = 16.6, C₂₅ = 18.1, C₃₅ = −10.1, C₄₆ = 13.4.", "A polycrystal, by Hill's mean: bulk modulus 140 GPa, shear modulus 90.1 GPa, Young's modulus 223 GPa, Poisson's ratio 0.24."]}, "run_times": {"this_calculation": ["Our DFT code, BLYP relaxation in a fixed cell for the elastic constants, 9 runs (36 atoms, 64 k-points): from 6 s (2 steps) to 40 s (6 steps) on 16 vCPUs, summing to 3.2 min."]}}